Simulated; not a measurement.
{"formula": "CrFe3P4", "space_group": "Pm", "property": "relaxed structure and formation energy", "method": {"name": "r²SCAN", "program": "dft", "known_error": "On magnetic metals in our tests, it missed measured formation enthalpies by 0.08 eV per atom and volumes by 2% on average. Its competing phases and elements may have used any of our builds. Put on one zero, their energies agreed within 0.13 meV per atom in nine of ten, but about one magnetic run in fifty ended in another state."}, "notes": ["A learned potential took the relaxation's first steps, and DFT finished it. No distortion of lower symmetry was looked for, except any that an order of spins or orbitals brings, so the crystal may be unstable against one.", "The hull is built from a list of measured and predicted phases of these elements, in the same method. Most of those were relaxed by a learned potential and then loosely by DFT, which in a few left the potential's cell as it was.", "In our tests the cohesive energies of 22 transition metals missed by 0.4 eV per atom on average, and a compound carries its elements' errors in proportion.", "The states at the Fermi level are averaged over about 0.1 eV.", "A label such as Fe1 counts that element's sites, in the structure's order.", "Our list of phases has no other structure of this formula, so none was compared.", "r²SCAN puts the magnetic metals Cr, Fe and Co too low in energy beside many of their compounds, so one that has been made can seem unstable, most of all where that element is among its competing phases. In our tests, the formation energies of CoSb, Co₂P, Zr₂Co, HfCo₂, FeGe, FeSi and Cr₃Si lay about 0.1 to 0.2 eV per atom above measured ones, but those of Pt's alloys with Cr or Fe (CrPt₃, FePt, FePt₃ and Fe₃Pt) lay about as far below.", "r²SCAN can give a metal moments that are too large, or that the real one lacks, and can choose the wrong order."], "values": {"formation_energy_eV_per_atom": -0.439, "energy_above_hull_meV_per_atom": 41, "cohesive_energy_eV_per_atom": 4.32, "band_gap_eV": 0.0, "states_at_fermi_level_per_eV_per_atom": 0.38, "unenhanced_sommerfeld_coefficient_mJ_per_K2_per_mol_of_atoms": 0.91, "density_g_per_cm3": 6.1, "volume_Å3_per_atom": 11.69, "magnetic_order": "antiferromagnetic", "kind_of_order_is_decided_in_this_method": true, "net_moment_μB_per_formula_unit": 0.0, "dimensions_of_bonding": 3, "is_polar": true, "nearest_neighbours_Å": {"Fe–P": 2.22, "Cr–P": 2.28}, "neighbours": {"Cr": "6 P at 2.28 to 2.38 Å and 4 Fe (1 at 2.64, 1 at 2.65 and 2 at 2.78 Å) [CrP₆ octahedron, angles 69 to 104°]", "Fe1 and Fe3": "6 P at 2.22 to 2.37 Å, 2 Cr at 2.64 to 2.78 Å and 2 Fe at 2.66 to 2.83 Å [FeP₆ octahedron, angles 69 to 108°]", "Fe2": "6 P at 2.22 to 2.34 Å and 4 Fe (1 at 2.66, 1 at 2.67 and 2 at 2.83 Å) [FeP₆ octahedron, angles 70 to 106°]", "P1 and P2": "5 Fe at 2.26 to 2.36 Å, 1 Cr at 2.28 to 2.36 Å and 2 P at 2.62 to 2.63 Å", "P3": "4 Fe (1 at 2.22, 2 at 2.26 and 1 at 2.33 Å), 2 Cr at 2.38 Å and 2 P at 2.62 Å", "P4": "4 Fe (1 at 2.22, 1 at 2.35 and 2 at 2.37 Å), 2 Cr at 2.31 Å and 2 P at 2.63 Å"}, "shortest_distances_of_other_pairs_Å": {"Cr–Cr": 3.09}, "lowest_mixture_of_other_formulas": [{"formula": "FeP", "space_group": "Pnma", "share_of_atoms": 0.75, "formation_energy_eV_per_atom": -0.45, "structure_is_from": "the Materials Project"}, {"formula": "CrP", "space_group": "Pnma", "share_of_atoms": 0.25, "formation_energy_eV_per_atom": -0.571, "structure_is_from": "the Materials Project"}], "energy_above_that_mixture_meV_per_atom": 41}, "structure": {"cell": {"a": 5.187, "b": 3.095, "c": 5.824, "beta": 89.72}, "sites": [["Cr", "1a", 0, 0, 0], ["Fe", "1a", 0.499, 0, 0.9095], ["Fe", "1b", 0.4934, 0.5, 0.5025], ["Fe", "1b", 0.9948, 0.5, 0.3962], ["P", "1a", 0.1879, 0, 0.631], ["P", "1a", 0.6868, 0, 0.2771], ["P", "1b", 0.3122, 0.5, 0.138], ["P", "1b", 0.8054, 0.5, 0.7632]], "relaxed_in": "r²SCAN", "before_relaxation": {"source": "a calculated one from the Open Quantum Materials Database", "space_group": "Pm", "cell": {"a": 5.185, "b": 3.063, "c": 5.819, "beta": 90.03}, "sites": [["Cr", "1a", 0, 0, 0], ["Fe", "1a", 0.4979, 0, 0.9009], ["Fe", "1b", 0.4923, 0.5, 0.497], ["Fe", "1b", 0.9935, 0.5, 0.3941], ["P", "1a", 0.1849, 0, 0.6296], ["P", "1a", 0.6852, 0, 0.2702], ["P", "1b", 0.3105, 0.5, 0.1334], ["P", "1b", 0.8043, 0.5, 0.7605]]}}, "notes_on_the_results": {"notes": ["Through its 6 P, Cr shares faces with 2 Fe, edges with 2 Cr and 4 Fe, and corners with 12 Fe. Through its 6 P, Fe1 shares faces with 2 Cr, edges with 6 Fe, and corners with 4 Cr and 8 Fe (Fe–P–Fe 124 to 137°). Through its 6 P, Fe2 shares faces with 2 Fe, edges with 6 Fe, and corners with 8 Cr and 4 Fe (Fe–P–Fe 124 to 126°). Through its 6 P, Fe3 shares faces with 2 Fe, edges with 4 Cr and 2 Fe, and corners with 12 Fe (Fe–P–Fe 124 to 137°).", "The formation energy is relative to antiferromagnetic bcc Cr, ferromagnetic bcc Fe and black P (measured enthalpies usually start from red P or else from white P, which lies higher).", "The relaxed crystal is itself among the listed phases, one from OQMD."]}, "run_times": {"relaxation_and_ground_state": ["The learned potential PET-OMat, first guess at the structure, which DFT may not use (8 atoms): 8 s on 4 vCPUs (AMD EPYC).", "r²SCAN single point, 3 runs (8 atoms): from 15 s to 18 s (both of those: 96 k-points, spin-polarised) on 4 vCPUs (AMD EPYC), summing to 50 s.", "r²SCAN single point, 53 runs (spin-polarised): from 8 s (16 atoms, 240 k-points, light settings) to 47 s (16 atoms, 490 k-points) on 16 vCPUs (AMD EPYC), summing to 15 min.", "r²SCAN relaxation, 10 runs (spin-polarised): from 17 s (8 atoms, 384 k-points, 6 steps) to 2.7 min (16 atoms, 192 k-points, 11 steps) on 16 vCPUs (AMD EPYC), summing to 9.0 min.", "r²SCAN single point with band energies (16 atoms, 512 k-points, bands at 329 k-points, spin-polarised): 72 s on 16 vCPUs (AMD EPYC).", "Together these used 6.9 vCPU-hours."]}}